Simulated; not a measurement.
{"formula": "Tl2PbMnO6", "space_group": "R3", "property": "relaxed structure and formation energy", "method": {"name": "r²SCAN", "program": "dft", "known_error": "On oxides and halides in our tests, it missed measured formation enthalpies by 0.07 eV per atom and volumes by 1% on average. Its competing phases and elements may have used any of our builds. Put on one zero, their energies agreed within 0.13 meV per atom in nine of ten, but about one magnetic run in fifty ended in another state."}, "notes": ["A learned potential took the relaxation's first steps, and DFT finished it. No distortion of lower symmetry was looked for, except any that an order of spins or orbitals brings, so the crystal may be unstable against one.", "The values with spin–orbit coupling rest on a further run, with no atom moved and the spins started along c. All the others leave it out. In our tests on four compounds of Pb, formation energies lay 0.12 eV per atom below measured enthalpies on average without the coupling, and 0.03 below with it.", "The hull is built from a list of measured and predicted phases of these elements, in the same method. Most of those were relaxed by a learned potential and then loosely by DFT, which in a few left the potential's cell as it was.", "In our tests the cohesive energies of 22 transition metals missed by 0.4 eV per atom on average, and a compound carries its elements' errors in proportion.", "Without spin–orbit coupling, which lowers free atoms of Tl, Pb, Bi and Po, the cohesive energy is too high.", "A label such as Tl1 counts that element's sites, in the structure's order.", "Our list of phases has no other structure of this formula, so none was compared.", "Its gap is called direct or indirect in the zone of the magnetic cell, which is twice as large as the crystal's primitive cell and folds its bands.", "r²SCAN can choose the wrong magnetic order, or give one to a crystal that really has none."], "caution": "Some of these results are doubtful; see the notes after them.", "values": {"formation_energy_eV_per_atom": -1.164, "energy_above_hull_meV_per_atom": 112, "cohesive_energy_eV_per_atom": 3.89, "band_gap_eV": 0.87, "gap_is_direct": false, "least_direct_gap_eV": 0.92, "density_g_per_cm3": 9.32, "volume_Å3_per_atom": 13.67, "magnetic_order": "antiferromagnetic", "kind_of_order_is_decided_in_this_method": true, "net_moment_μB_per_formula_unit": 0.0, "formation_energy_with_spin_orbit_eV_per_atom": -1.115, "band_gap_with_spin_orbit_eV": 0.81, "dimensions_of_bonding": 3, "is_polar": true, "nearest_neighbours_Å": {"Mn–O": 1.92, "Tl–O": 2.2, "Pb–O": 2.34}, "neighbours": {"Tl1": "6 O (3 at 2.20 and 3 at 2.38 Å)", "Tl2": "6 O (3 at 2.23 and 3 at 2.46 Å)", "Pb": "6 O (3 at 2.34 and 3 at 2.69 Å)", "Mn": "6 O (3 at 1.92 and 3 at 1.93 Å) [MnO₆ octahedron, angles 84 to 96°]", "O1": "1 Mn at 1.92 Å, 2 Tl at 2.20 and 2.46 Å and 1 Pb at 2.34 Å", "O2": "1 Mn at 1.93 Å, 2 Tl at 2.23 and 2.38 Å and 1 Pb at 2.69 Å"}, "shortest_distances_of_other_pairs_Å": {"Tl–Mn": 3.19, "Tl–Pb": 3.28, "Pb–Mn": 3.87, "Tl–Tl": 3.92}, "lowest_mixture_of_other_formulas": [{"formula": "Tl2O3", "space_group": "Ia-3", "share_of_atoms": 0.5, "formation_energy_eV_per_atom": -0.783, "structure_is_from": "the Materials Project"}, {"formula": "PbMnO3", "space_group": "R-3", "share_of_atoms": 0.5, "formation_energy_eV_per_atom": -1.769, "structure_is_from": "Alexandria"}], "energy_above_that_mixture_meV_per_atom": 112}, "structure": {"cell": {"a": 5.626, "c": 14.961}, "sites": [["Tl", "3a", 0, 0, 0], ["Tl", "3a", 0, 0, 0.4805], ["Pb", "3a", 0, 0, 0.2194], ["Mn", "3a", 0, 0, 0.6937], ["O", "9b", 0.0166, 0.2699, 0.6118], ["O", "9b", 0.0305, 0.6469, 0.4271]], "relaxed_in": "r²SCAN", "before_relaxation": {"source": "a calculated one from the Alexandria database", "space_group": "R3", "cell": {"a": 5.708, "c": 15.203}, "sites": [["Tl", "3a", 0, 0, 0], ["Tl", "3a", 0, 0, 0.4819], ["Pb", "3a", 0, 0, 0.2177], ["Mn", "3a", 0, 0, 0.6957], ["O", "9b", 0.011, 0.2705, 0.6126], ["O", "9b", 0.0227, 0.6411, 0.4301]]}}, "notes_on_the_results": {"notes": ["Through its 6 O, Tl1 shares a face with 1 Pb, edges with 3 Mn, and corners with 6 Tl (Tl–O–Tl 117 to 133°) and 3 Pb. Through its 6 O, Tl2 shares a face with 1 Mn, edges with 3 Pb, and corners with 6 Tl (Tl–O–Tl 117 to 133°) and 3 Mn. Through its 6 O, Pb shares a face with 1 Tl, edges with 3 Tl, and corners with 3 Tl and 6 Mn. Through its 6 O, Mn shares a face with 1 Tl, edges with 3 Tl, and corners with 3 Tl and 6 Pb.", "The formation energy is relative to hcp Tl, fcc Pb, antiferromagnetic δ-Mn (lower in r²SCAN than its usual form) and O₂ molecules.", "Spin–orbit coupling changes the gap by at most a third, and on average narrows the direct gaps by under a third of the least one, so the bands are taken not to be inverted by it.", "Without a U, the gap in r²SCAN of a compound with moments on an open d shell can be several times too narrow."]}, "run_times": {"relaxation_and_ground_state": ["The learned potential PET-OMat, first guess at the structure, which DFT may not use (10 atoms): 8 s on 4 vCPUs (AMD EPYC).", "r²SCAN single point, 5 runs (10 atoms): from 11 s (5×5×5 k-mesh, light settings) to 22 s (200 k-points, spin-polarised, light settings) on 4 vCPUs (Intel Xeon), summing to 83 s.", "r²SCAN single point, 6 runs (spin-polarised): from 10 s (20 atoms, 75 k-points, light settings) to 28 s (20 atoms, 160 k-points) on 16 vCPUs (Intel Xeon), summing to 1.8 min.", "r²SCAN relaxation (10 atoms, 5×5×5 k-mesh, spin-polarised, 8 steps): 21 s on 16 vCPUs (Intel Xeon).", "r²SCAN single point with band energies, 3 runs (20 atoms, spin-polarised): from 27 s (54 k-points, bands at 12 k-points) to 2.5 min (160 k-points, bands at 261 k-points) on 16 vCPUs (Intel Xeon), summing to 3.6 min.", "r²SCAN+SOC single point with band energies, 2 runs (20 atoms, 54 k-points): 75 s (with a search for the band edges over many further k-points) and 91 s (bands at 12 k-points) on 16 vCPUs (Intel Xeon).", "Together these used 2.4 vCPU-hours."]}}